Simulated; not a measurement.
{"step": "O2* → 2 O*", "face": "IrSi(011)", "about": "Part of a network of reactions for the thermal atomic layer deposition of IrSi on itself. The slab was cut from the crystal at rev-vdW-DF2's lattice (a = 5.556, b = 3.295, c = 6.265 Å), and is 7.4 Å thick, with its lowest 50% of atoms held and Si outermost. In rev-vdW-DF2 it had the lowest surface energy, by only 1 to 3%, of 38 endings of 9 low-index faces that aren't polar, each in its smallest cell, at chemical potentials midway between those of the film's equilibria with its two neighbouring solids. In rev-vdW-DF2's tests of this slab with Cl, CO and an adatom, a finer k-mesh than the energies' moved an energy of adsorption by up to 0.03 eV (1.6%), and more held layers by 0.07 eV (4.1%), where the percentages are of those energies' mean size.", "method": "Plane-wave PAW DFT in our DFT code. rev-vdW-DF2 made the structures and vibrations, from starts that learned potentials proposed, and r²SCAN+rVV10, optB88-vdW and RPBE are single points on those structures. optB88-vdW is close kin to rev-vdW-DF2, so their agreement shows little, and RPBE has no dispersion, so it binds large fragments too weakly. A star marks what is adsorbed. Each fragment is alone in its cell on a clean face, where a film that grows is crowded and rough. Energies are electronic, with no zero-point energy unless they say so. The slab is Ir48Si48, with its lowest 48 atoms held, in a cell of 1.57 nm² by 22.5 Å, with a dipole correction. Its k-mesh is 2×2 shifted for structures and 2×2 shifted for energies, which are extrapolated from a Gaussian smearing of 0.2 eV. Each energy had a search for lower electronic states. rev-vdW-DF2's also tested for a magnet, and the other methods have spin only where it found one. Wavenumbers are with the slab held still, so by the reduced mass the stretch of a bond to one of its atoms is too low, by up to about half where that atom is much the lighter. Reactants and products are each at their lowest found, and apart, from runs that aren't among those timed here. For a metal complex that any cycle doses, a whole silane, H2, O2, O3 and N2O, that is only among the forms in which it lands from the gas. Free molecules and solids were relaxed in rev-vdW-DF2 too, in cells and meshes of their own, and each method has one cutoff for them and the slab. Atoms count as bonded within 1.22 times the sum of their covalent radii plus 0.1 Å, and hollows of different stacking aren't told apart.", "search": "The learned potential PET-MAD began 18 scans and 40 guesses with the bonds half made, and refined the lowest, which it also tried at 24 other places. Another learned potential climbed from 32 copies of the lowest tops. DFT tried 4 of the lowest paths, and a lower one may exist. Moves between sites and conformers are taken to be faster than the step. One calculator jumped between all these structures, which is the likely cause of any warning on its trajectory's energy.", "known_errors": ["Against 15 barriers of small molecules on Ru, Rh, Ir and NiAl, derived from measurements (three are those of functionals that match molecular beams, one of them RPBE), the mean absolute error was 0.41 eV (46% of the mean size) in rev-vdW-DF2, 0.50 (55%) in r²SCAN+rVV10, 0.35 (39%) in optB88-vdW and 0.16 (18%) in RPBE. On average rev-vdW-DF2 put the 7 from the gas 0.56 eV (77%) too low, the 5 splittings on the surface 0.29 eV (31%) too low and the 3 recombinations 0.28 eV (22%) too high. In rev-vdW-DF2, 29 differences between them of over 0.2 eV (0.87 on average) were 58% off, and 86% had the right sign. So rev-vdW-DF2 missed our pass mark (0.2 eV and 25%, with differences under 50% off and 85% right in sign). RPBE met it. Trends between faces are barely tested. No measured case had a halogen, a precursor or a large ligand, or was on Mo or a silicide.", "A random 162 steps were searched again on PET-MAD alone, about three times as hard and from another seed. In rev-vdW-DF2 its top was over 0.1 eV lower (about 14% of a typical barrier) in 24, and that much higher in 11. Only 10 of the lower ones were converged saddles that lead to the products, and those were at most 0.5 eV lower.", "As a test of the program alone, VASP made r²SCAN+rVV10 single points on the same structures for 1099 steps of smaller fragments without spin. Its barriers differed from our DFT code's by a mean 0.004 eV (0.6% of their mean size), and by at most 0.03."], "outcome": "The top is a saddle that was converged on DFT's forces, with a negative curvature along its mode. DFT relaxations from its two sides gave the structures before and after it. Those could stop at 0.05 eV/Å, so either may be a shelf and no true minimum.", "top_above_the_reactants_eV": {"rev-vdW-DF2": 0.01, "r²SCAN+rVV10": 0.05, "optB88-vdW": -0.01, "RPBE": 0.01, "range": "0.06 eV, of values near zero (0.06 eV without RPBE)"}, "top_above_the_free_molecule_eV": {"rev-vdW-DF2": -2.22, "r²SCAN+rVV10": -2.11, "optB88-vdW": -2.36, "RPBE": -1.65, "range": "0.71 eV, 34% of their mean size (0.25 eV without RPBE)", "signs": "agree"}, "reaction_energy_eV": {"rev-vdW-DF2": -2.28, "r²SCAN+rVV10": -2.51, "optB88-vdW": -2.27, "RPBE": -2.13, "range": "0.38 eV, 17% of their mean size (0.24 eV without RPBE)", "signs": "agree"}, "rates": {"about": "By transition-state theory, at kT/h over the highest in free energy of the top and the two sides, with no tunnelling, diffusion or count of equivalent paths. Where two fragments meet, a constant is per site, and is to be multiplied by both coverages. The adsorbate's atoms vibrate harmonically on a rigid slab, with imaginary modes and those under 50 cm⁻¹ raised to that, which understates the entropy of what is loosely bound.", "°C": [200, 300, 400], "forward": {"rev-vdW-DF2_zero_point_change_to_the_top_eV": -0.03, "rev-vdW-DF2_prefactor_over_the_top_at_300_°C_per_s": "7.9e+12", "log10_rate_constant_per_s": {"rev-vdW-DF2": [13.0, 13.0, 13.1], "r²SCAN+rVV10": [12.6, 12.7, 12.8], "optB88-vdW": [13.0, 13.1, 13.1], "RPBE": [13.0, 13.0, 13.1], "range": [0.4, 0.4, 0.3], "range_without_RPBE": [0.4, 0.4, 0.3]}}, "backward": {"rev-vdW-DF2_zero_point_change_to_the_top_eV": -0.04, "rev-vdW-DF2_prefactor_over_the_top_at_300_°C_per_s": "1.0e+13", "log10_rate_constant_per_s": {"rev-vdW-DF2": [-11.0, -6.7, -3.8], "r²SCAN+rVV10": [-13.9, -9.2, -5.8], "optB88-vdW": [-11.0, -6.7, -3.6], "RPBE": [-9.4, -5.4, -2.7], "range": [4.5, 3.8, 3.1], "range_without_RPBE": [2.9, 2.5, 2.2]}}, "from_the_gas": {"about": "Of an ideal gas that is trapped at every collision, and then either leaves or takes this step, on 15 sites a nm².", "collisions_per_site_and_s_at_10_Pa": [14000.0, 13000.0, 12000.0], "log10_chance_per_collision": {"rev-vdW-DF2": [0.0, 0.0, 0.0], "r²SCAN+rVV10": [0.0, 0.0, 0.0], "optB88-vdW": [0.0, 0.0, 0.0], "RPBE": [0.0, 0.0, 0.0], "range": [0.0, 0.0, 0.0], "range_without_RPBE": [0.0, 0.0, 0.0]}}}, "in_rev-vdW-DF2": {"apart": {"O2*": "O to 1 Si (×2)", "O*": "O to 1 Ir and 1 Si"}, "along_the_path": {"before": {"eV_against_the_top_on_the_structures_mesh": -0.01, "parting_O1–O2_Å": 1.56, "bonded": "O to 1 Si (×2)"}, "top": {"eV_against_the_top_on_the_structures_mesh": 0.0, "parting_O1–O2_Å": 1.65, "bonded": "O to 1 Si (×2)"}, "after": {"eV_against_the_top_on_the_structures_mesh": -2.1, "parting_O1–O2_Å": 4.58, "bonded": "O to 1 Ir and 1 Si; O to 1 Si"}}, "at_the_top": {"bonds_to_the_slab_Å": {"O1–Si(s)": [1.7], "O2–Si(s)": [1.7]}, "bader_charge_e": -1.7, "bader_charges_e": {"O1": -0.85, "O2": -0.85}, "work_function_eV": {"clean": 4.95, "with_it": 5.46}, "largest_move_of_a_slab_atom_Å": 0.41, "wavenumbers_cm-1": "387i 123 153 276 530 606", "structure_Å": "O1 0.00 0.00 1.77; O2 -1.21 -1.12 1.76; Si(s) 0.48 0.53 0.23; Si(s) -1.62 -1.73 0.23"}}, "doubts": ["Some of these results are doubtful; see the notes after them."], "notes_on_the_results": {"doubts": ["On PET-MAD the molecule broke as it landed in 13 of 40 tries, so it probably also has a faster way to split than this one."]}, "run_times": ["a search for a fragment's poses with the learned potential PET-MAD (98 atoms): 251 s on 16 vCPUs (AMD EPYC).", "a search for a step's saddles with the learned potential PET-MAD (98 atoms): 1,207 s on 16 vCPUs (Intel Xeon).", "rev-vdW-DF2 search for a saddle and its ends in our DFT code, with the learned potential PET-MAD choosing the steps, 2 runs (98 atoms): 1,196 to 1,290 s each on 16 vCPUs (AMD EPYC).", "rev-vdW-DF2 relaxation of a slab in our DFT code (96 atoms): 55 s on 16 vCPUs (AMD EPYC).", "rev-vdW-DF2 single point on a slab in our DFT code, with a search for lower electronic states, 3 runs (96 to 98 atoms): 24 to 359 s each on 16 vCPUs (AMD EPYC).", "r²SCAN+rVV10 single point on a slab in our DFT code, with a search for lower electronic states, 2 runs (96 to 98 atoms): 119 to 126 s each on 16 vCPUs (AMD EPYC).", "optB88-vdW single point on a slab in our DFT code, with a search for lower electronic states, 2 runs (96 to 98 atoms): 24 to 36 s each on 16 vCPUs (AMD EPYC).", "RPBE single point on a slab in our DFT code, with a search for lower electronic states, 2 runs (96 to 98 atoms): 22 to 24 s each on 16 vCPUs (AMD EPYC).", "searches for saddles and their ends with a learned potential, and not DFT (98 atoms): 18 s on one shared H100.", "rev-vdW-DF2 force constants of an adsorbate by finite differences in our DFT code (98 atoms): 303 s on 16 vCPUs (Intel Xeon)."]}